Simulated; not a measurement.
{"formula": "VO(AsO4)", "space_group": "P2_1/c", "property": "relaxed structure and formation energy", "method": {"name": "r²SCAN", "program": "dft", "known_error": "On layered and molecular crystals in our tests, it missed measured formation enthalpies by 0.09 eV per atom on average, and without dispersion forces made volumes 4% too large. Its competing phases and elements may have used any of our builds. Put on one zero, their energies agreed within 0.13 meV per atom in nine of ten, but about one magnetic run in fifty ended in another state."}, "notes": ["The hull is built from a list of measured and predicted phases of these elements, in the same method. Most of those were relaxed by a learned potential and then loosely by DFT, which in a few left the potential's cell as it was.", "In our tests the cohesive energies of 22 transition metals missed by 0.4 eV per atom on average, and a compound carries its elements' errors in proportion.", "A label such as O1 counts that element's sites, in the structure's order.", "The formation energy is relative to bcc V, black As (not its usual form) and O₂ molecules.", "A real form can lie above another if it is made at high pressure or temperature. DFT can also misrank two forms, as r²SCAN puts rutile above anatase, and hcp Co above bcc.", "In our tests on thirteen oxides of pentavalent V, the gap in r²SCAN was from 13% narrower than the measured one to 30% wider, and more often wider."], "values": {"formation_energy_eV_per_atom": -1.858, "energy_above_hull_meV_per_atom": 7, "cohesive_energy_eV_per_atom": 4.96, "band_gap_eV": 2.64, "gap_is_direct": false, "least_direct_gap_eV": 2.67, "density_g_per_cm3": 4.01, "volume_Å3_per_atom": 12.16, "magnetic_order": "none", "dimensions_of_bonding": 2, "is_polar": false, "nearest_neighbours_Å": {"V–O": 1.56, "As–O": 1.68}, "neighbours": {"V": "5 O (1 at 1.56 and 4 at 1.87 to 1.96 Å) [VO₅ square pyramid; 1 more O at 2.53 Å]", "As": "4 O (1 at 1.68, 2 at 1.69 and 1 at 1.71 Å) [AsO₄ tetrahedron]", "O1": "1 V at 1.56 Å", "O2, O3, O4 and O5": "1 As at 1.68 to 1.71 Å and 1 V at 1.87 to 1.96 Å (As–O–V 123 to 130°)"}, "shortest_distances_of_other_pairs_Å": {"V–V": 3.63}, "lowest_mixture_of_other_formulas": [{"formula": "As2O5", "space_group": "P2_12_12_1", "share_of_atoms": 0.5, "formation_energy_eV_per_atom": -1.209, "structure_is_from": "the Materials Project"}, {"formula": "V2O5", "space_group": "P4/n", "share_of_atoms": 0.5, "formation_energy_eV_per_atom": -2.478, "structure_is_from": "our own calculations"}], "energy_above_that_mixture_meV_per_atom": -14}, "measured": ["Measured at 298 K: a = 6.334 Å, b = 8.283 Å, c = 8.961 Å and β = 134.79° (Acta Crystallographica E, 2011; COD 2229493). The relaxed volume is 2.1% larger. In the measured cell, the relaxed fractional coordinates put every atom within 0.06 Å of its measured place.", "Measured: volume 11.92 Å³/atom (298 K, diffraction)."], "structure": {"cell": {"a": 6.329, "b": 8.477, "c": 8.95, "beta": 134.82}, "sites": [["V", "4e", 0.1228, 0.1769, 0.157], ["As", "4e", 0.3781, 0.7478, 0.8434], ["O", "4e", 0.1099, 0.14, 0.6408], ["O", "4e", 0.128, 0.6211, 0.64], ["O", "4e", 0.2163, 0.6344, 0.3905], ["O", "4e", 0.3514, 0.1388, 0.4414], ["O", "4e", 0.4638, 0.1358, 0.2084]], "relaxed_in": "r²SCAN", "before_relaxation": {"source": "a measured one from the Crystallography Open Database", "space_group": "P2_1/c", "cell": {"a": 6.334, "b": 8.283, "c": 8.961, "beta": 134.79}, "sites": [["V", "4e", 0.1241, 0.1711, 0.1594], ["As", "4e", 0.3787, 0.7481, 0.8423], ["O", "4e", 0.1082, 0.14, 0.6395], ["O", "4e", 0.1256, 0.6177, 0.6408], ["O", "4e", 0.2196, 0.6316, 0.3917], ["O", "4e", 0.347, 0.1379, 0.4438], ["O", "4e", 0.4712, 0.1336, 0.2158]]}}, "notes_on_the_results": {"notes": ["DFT reaches this structure both by itself and after a learned potential has taken the relaxation's first steps. No distortion of lower symmetry was looked for, except any that an order of spins or orbitals brings, so the crystal may be unstable against one.", "Through its 5 O, V shares corners with 4 As. Through its 4 O, As shares corners with 4 V.", "The strongest bonds, judged by their lengths, form layers, and the shortest contact between those is V–O at 2.53 Å. The longer bonds between the layers would make it count as three-dimensional if all were about 0.1 Å shorter, so calling it layered says little about how firmly the layers hold.", "The crystal lies 7 meV per atom above another structure of this formula, one built by analogy with a form of VPO₅, in space group Cc. That structure has a formation energy of −1.864 eV per atom and 12.5 Å³ per atom, and is listed with 14 atoms in its primitive cell. On its own mesh of k-points, that structure's gap is 2.3 eV in r²SCAN.", "The V₂O₅ in the mixture lies 12 meV per atom below a measured form, which is in space group Pmmn (COD 2020756).", "The relaxed crystal is itself among the listed phases, one from the Materials Project, and the Materials Project or the COD lists a sample in its space group.", "No moments survive from a start with parallel spins.", "The band gap is indirect, from a point near k = (0.23, 0.06, −0.07) to the zone-boundary point k = (0.5, 0, 0). The least direct gap lies at the zone-boundary point k = (0.5, 0, 0). Here k is in the reciprocal axes of the conventional cell."]}, "run_times": {"relaxation_and_ground_state": ["The learned potential PET-OMat, first guess at the structure, which DFT may not use (28 atoms): 12 s on 4 vCPUs (AMD EPYC).", "r²SCAN single point, 3 runs (28 atoms): from 8 s (24 k-points, spin-polarised) to 12 s (108 k-points) on 16 vCPUs (AMD EPYC), summing to 28 s.", "r²SCAN relaxation, 3 runs (28 atoms): from 5 s (36 k-points, 2 steps) to 15 s (24 k-points, 10 steps) on 16 vCPUs (AMD EPYC), summing to 26 s.", "r²SCAN single point with band energies, 3 runs (28 atoms, 36 k-points): from 11 s (bands at 50 k-points) to 16 s (bands at 89 k-points) on 16 vCPUs (AMD EPYC), summing to 38 s.", "Together these used 25 vCPU-minutes."]}}